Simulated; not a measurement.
{"formula": "K2AgCuCl4", "space_group": "Imma", "property": "orbital make-up of the electronic states", "method": {"name": "r²SCAN+rVV10, with Löwdin's projections of the states", "program": "our DFT code", "known_error": "In our tests on 61 crystals, our DFT code and VASP agreed within 0.05 eV on a centre and 1 point on a share nine times in ten, but another choice of orbitals often changes a share by 10 to 60% of itself, and typically moves a centre by 0.1 eV, or by 0.3 for an early metal's d and 0.7 for a metal's p."}, "notes": ["Our DFT code projects the states on free atoms' orbitals, made orthogonal by Löwdin's method, and our own script averages over energy, so counts and shares are approximate.", "A shell's centre is the mean energy of the middle 80% of its filled states, over all its element's atoms, and its marks are the means around their 10% and 90% points. Its count includes its share of the bonds, so a formally empty shell has one too.", "Energies are from the valence-band top, and states are counted down to −12 eV, or −17 for K 3p and Cl 3p. A shell may have gaps between its marks, so its centre is a mean and needn't be a level. Weight in a distant band can pull a mark far out, and the centre too.", "The shares of the highest filled and the lowest empty state are means over any states that are degenerate with them. Those within 0.3 eV can differ, since a flatter band nearby can outweigh that state.", "The remaining notes are on the crystal's structure and ground state.", "r²SCAN binds monovalent Cu in halides too weakly against divalent Cu and the metal, by 0.3 to 0.5 eV for each Cu atom in our tests against measurement. So it makes the real CuCl, CuBr and CuI unstable, and halides with less Cu too stable.", "r²SCAN+rVV10 puts Cu's and Ag's filled d levels too high, so such a compound's gap is typically 1 to 2 eV too narrow, and can close."], "caution": "Some of these results are doubtful; see the notes after them.", "structure": {"cell": {"a": 8.903, "b": 8.65, "c": 10.727}, "sites": [["K", "4a", 0, 0, 0], ["K", "4c", 0.25, 0.25, 0.25], ["Ag", "4b", 0, 0, 0.5], ["Cu", "4d", 0.25, 0.25, 0.75], ["Cl", "8h", 0, 0.0134, 0.2738], ["Cl", "8i", 0.2459, 0.25, 0.9524]], "relaxed_in": "r²SCAN+rVV10", "starting_structure": "a calculated one from the Alexandria database"}, "values": {"filled_shells": {"K 3p": {"electrons_per_atom": 6.0, "centre_eV": -13.4, "lower_mark_eV": -13.5, "upper_mark_eV": -13.3}, "Ag 4d": {"electrons_per_atom": 9.9, "centre_eV": -2.75, "lower_mark_eV": -4.3, "upper_mark_eV": -1.6}, "Cu 3d": {"electrons_per_atom": 9.8, "centre_eV": -0.4, "lower_mark_eV": -1.9, "upper_mark_eV": -0.1}, "Cl 3p": {"electrons_per_atom": 5.7, "centre_eV": -3.48, "lower_mark_eV": -4.7, "upper_mark_eV": -1.8}}, "shares_within_0.3_eV_of_the_valence_band_top_percent": {"Cu 3d": 75, "Cl 3p": 15, "the rest": 10}, "shares_within_0.3_eV_of_the_conduction_band_bottom_percent": {"Cl 3p": 6, "Cu 3d": 4, "Ag 4d": 2, "the rest": 88}, "shares_of_the_highest_filled_state_percent": {"Cu 3d": 75, "Cl 3p": 15, "the rest": 10}, "shares_of_the_lowest_empty_state_percent": {"Cu 3d": 5, "Cl 3p": 4, "Ag 4d": 2, "the rest": 89}}, "ground_state": {"method": "r²SCAN+rVV10", "program": "our DFT code", "energy_above_hull_meV_per_atom": 81, "magnetic_order": "none"}, "notes_on_the_results": {"notes": ["The highest energy at which K 3p holds most of the states is −13.19 eV, and the next band begins 7.95 eV above that.", "The rest of the states lies in shells that aren't named, such as most elements' outer s, or in no orbital, as between the atoms. At the conduction-band bottom it is so large that the named shells are a poor description. Most metals' empty p shells aren't projected on, so their neighbours' counts and shares take in part of that weight.", "The remaining notes are on the crystal's structure and ground state.", "The crystal's relaxation moved far from the starting structure."]}, "run_times": {"this_property": ["Our DFT code, r²SCAN+rVV10 single point with density of states (16 atoms, 4×4×4 k-mesh, 9×9×9 k-mesh for the density of states): 96 s on 16 vCPUs (Intel Xeon)."]}}